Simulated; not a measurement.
{"formula": "Li4Fe3GaO8", "space_group": "R-3m", "property": "a calculation that gave no result", "of": {"calculation": "magnetocrystalline anisotropy", "settings": {"functional": "r2SCAN", "self-consistent": false}}, "method": {"name": "magnetocrystalline anisotropy, for the crystal as relaxed in r²SCAN+U (U = 2.5 eV on Fe)", "program": "dft"}, "notes": ["The remaining notes are on the crystal's structure and ground state.", "In our tests on oxides, the gap in r²SCAN with a U missed measured ones by 0.5 eV on average, and was about as often too wide as too narrow.", "r²SCAN+U can choose the wrong magnetic order, or give one to a crystal that really has none."], "structure": {"cell": {"a": 5.891, "c": 14.477}, "sites": [["Li", "3a", 0, 0, 0], ["Li", "9e", 0.5, 0, 0], ["Fe", "9d", 0.5, 0, 0.5], ["Ga", "3b", 0, 0, 0.5], ["O", "6c", 0, 0, 0.2437], ["O", "18h", 0.1643, 0.8357, 0.576]], "relaxed_in": "r²SCAN+U (U = 2.5 eV on Fe)", "starting_structure": "a calculated one, made by putting other elements into a structure from the Materials Project or the Crystallography Open Database and relaxing it with the learned potential PET-OMat"}, "ground_state": {"method": "r²SCAN+U", "program": "dft", "energy_above_hull_meV_per_atom": 35, "magnetic_order": "antiferromagnetic"}, "notes_on_the_results": {"notes": ["The anisotropy is not settled, since the spins' response to spin–orbit coupling comes out unstable. An unstable response may be the method's fault, or the calculated collinear order may be no minimum."]}, "run_times": {"this_calculation": ["r²SCAN single point with force-theorem magnetic anisotropy, stopped by an error, 3 runs (32 atoms, 32 k-points, spin-polarised): 23 to 59 s each on 16 vCPUs, summing to 1.8 min."]}}